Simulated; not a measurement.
{"defect": "a vacancy of N", "passivant": "2 H", "place": "5.9 Å into the GaN from interface 2, the N face, (000-1), of GaN under SiO₂", "stack": "SiO₂ on the polar faces of GaN", "series": ["the passivants of one N vacancy (at N68, a vacancy of N) in a stack of SiO₂ on the polar faces of GaN, by the passivant", "2 H at the N vacancy of GaN in a stack of SiO₂ on the polar faces of GaN, by its depth at interface 1, the Ga face, (0001), of GaN under SiO₂"], "model": "The clean cell has 266 atoms and is 11.5 × 11.5 Å in the plane. It repeats 12 Å of GaN and 13 Å of amorphous SiO₂, with no vacuum. In the plane the GaN has r²SCAN's lattice constant (a = 3.184 Å). The film is one small, fully bonded network of about 2.3 g/cm³, which stands in for the glass. Interface 1 has 12 Ga–O bonds to the film. Interface 2 has seven N–Si and four N–Ga bonds to the film, with four Ga atoms in the film beside it. Both faces' bonding was chosen by counting electrons, to fill every bond and to offset the crystal's polarisation. The cell has one threefold Ga atom and three threefold O atoms. The cell is one of 48 networks that were annealed by switching bonds under a model of springs, with six H atoms on chosen sorts of site. The learned potential PET-MAD relaxed the lowest, and r²SCAN chose among eight for a low energy, a clean gap, a small field in the channel and a usual density. The cell was aged until 47 anneals and pushes with PET-MAD proposed nothing that r²SCAN put 0.01 eV lower. r²SCAN then relaxed its atoms and its period. A real interface has many local structures, and this is only one.", "method": "Plane-wave PAW DFT in our DFT code, with waves that fade out about a cutoff of 510 eV and end at 561, the one k-point (¼, ¼, ¼) and 0.01 eV of Gaussian smearing. The meta-GGA r²SCAN and the screened hybrid HSE06 each relaxed all the atoms, at a fixed lattice. The learned potential PET-MAD, which knows no charge, relaxed 86 starts of the bare defect and 64 with the passivant, and proposed their forms. Rough neutral single points, and then the relaxed states' orbitals, suggested which charges could be stable with the Fermi level between about -0.2 and 3.5 eV on HSE06's scale below. No charge past ±4 was tried, nor past ±2 in a cell that differs from the clean one only by an O atom or an added H. This case is an exception, as its search went on to +5. r²SCAN relaxed the likeliest forms, and any that were built by rule, with the charge +3, +2, +1, 0, −1, −2, −3 or −4 when bare and +5, +3, +2, +1, 0 or −1 with the passivant. In each charge that the bare defect or the passivated one held, it also relaxed any new form among the lowest two that another learned potential found from those forms and 32 or more distortions. For the bare and the passivated defect that search had two rounds, whose starts and forms are counted together, repeats included. The second had more and other distortions, and handed up to twice as many forms to r²SCAN. In the end, in the model of the images, one Gaussian and its dipole were replaced, unless that gave a lower energy, by three Gaussian charges of either sign, at the defect's centre and 4 Å above and below it, which add up to its own and are fitted to the far atoms' potential. The forms were then ranked again. HSE06 relaxed the lowest of them, and further starts. Each charge's lowest state was then solved again with a free spin and a search for lower electronic states. A charge counts only if it stays at the defect, and its periodic images are removed by this study's own solution of Komsa and Pasquarello's model for layered dielectrics. The single points are only of the charges that HSE06 holds. So small a cell can't show a shallow level. A layer's band edges are calculated apart, in the same functional on a k-mesh, and lined up by the potential at its inner atoms. They are the bulk material's, and lack a thin layer's confinement, though a monolayer's are those of the lone sheet. A crystal's have r²SCAN's shift from spin–orbit coupling, which nothing else has, and a glass's lie in the tails of its bands. No energy has vibrations or temperature.", "known_errors": "Against 10 measured activation energies of H₂'s reaction with dangling bonds and of the H's loss, with zero-point terms, HSE06 was 0.35 eV off on average (16% of their size). That missed our marks, but beat predicting no change between like cases. The others' mean misses were: HISS 0.36 eV (17%), r²SCAN 0.39 eV (18%). At the Si and Ge of a channel, its barriers counted from H₂ in the gas were on average 0.33 eV too low (21%), and its energies to free an H atom 0.48 eV too high (18%). Some of the measured barriers count from H₂ dissolved in the oxide, which could move that first error by 0.1 eV (6%) either way. Those are all in Si, SiGe, SiC or SiO₂, and no other material's, passivant's or step's energy was checked. r²SCAN's anharmonic X–H stretches were on average 2.6% from 12 measured ones, some of them on free surfaces. That failed our check, as it did no better between like cases than predicting no change. Against 10 measured levels of dangling bonds at Si and SiC under SiO₂, HSE06 was 0.58 eV off on average (28% of the gap). That failed our check, as it did no better between like cases than predicting no change. On Si its +1/0 levels were on average 0.31 eV too low (28%), and its 0/−1 levels 0.13 eV too high (12%). On SiC those of a C adatom over a second-layer C, which may not be the measured centre, were 2.01 eV too high (62%). On the hollow site, which was tried afterwards, its +1/0 level was 0.43 eV too low (13%), and its 0/−1 level 0.92 eV too high (28%). Against 46 measured levels of main-group defects in bulk crystals, placed in the middle of such stacks' channels, HSE06 gave a value for 43, and was 0.13 eV off on average (7% of the gap). That missed our marks, but beat predicting no change between like cases. Against 24 measured levels of transition metals placed likewise, HSE06 was 0.18 eV off on average (13% of the gap). That passed our check. Against 9 measured levels in insulators, which are less surely assigned, HSE06 gave a value for 7, and was 0.54 eV off on average (8% of the insulator's calculated gap), mostly too low. That missed our marks, but beat predicting no change between like cases. Against 36 measured valence offsets at insulators, HSE06 was 0.73 eV off on average (36% of their size), mostly too low. That missed our marks, but beat predicting no change between like cases. HSE06's isotropic hyperfine couplings were a median of 22% from 9 measured ones. That missed our marks, but beat predicting no change between like cases. This stack's HSE06 barrier for holes from GaN into amorphous SiO₂, at its (0001) face, is 1.16 eV (53%) under the median of 4 laboratories' measurements, which span 1.4 eV. This stack's HSE06 barrier for holes from GaN into amorphous SiO₂, at its (000-1) face, is 1.60 eV (60%) under the median of 2 laboratories' measurements, which span 1.1 eV. This stack's HSE06 barrier for electrons from GaN into amorphous SiO₂, at its (0001) face, is 0.31 eV (11%) over one laboratory's measurement. This stack's HSE06 barrier for electrons from GaN into amorphous SiO₂, at its (000-1) face, is 1.10 eV (52%) over one laboratory's measurement. A 4×4 k-mesh moved r²SCAN's formation energies of seven defects by up to 0.03 eV (about 1%) in a stack on Si that is 12 Å wide, and a Si vacancy's by 0.18 eV (about 5%) in one of 11 Å. The search for forms had one round unless the method says two, and it can miss a lower one, above all in a glass. After one round, a harder search put some charge over 0.1 eV lower in r²SCAN in 18 of 70 random defects, by 0.55 eV on average (19% of those formation energies) and up to 1.3. After two, a third round did so in 8 of 50 others, by 0.47 eV on average (23% of those formation energies) and up to 1.0. A state with fewer than two unpaired electrons had our DFT code's light search for lower electronic states, and its standard one lowered none of 180 such states. In 139 defects, VASP's r²SCAN levels on the same structures differed by 0.02 eV on average (0.8% of the first layer's HSE06 gap). In 73 cases drawn at random, a wider search from another seed found a passivated form over 0.1 eV lower in r²SCAN for 21, by up to 3.44 eV (74% of its binding energy). In 69 cases, VASP's r²SCAN binding energy on the same structures differed by 0.03 eV on average (0.5%).", "notes": ["The lone interstitial: In HSE06's charge +1 it brings the new bonds N8–Ga53 and N68–H267. In HSE06's charge −1 it brings the new bonds Ga48–H267, Ga55–H267 and Ga58–H267.", "With the passivant: In charge +3 it lies 4.7 Å into the GaN from interface 2, the N face, (000-1), of GaN under SiO₂.", "With the passivant: At a level outside the gap of GaN, one of the two charges would in time give its carrier to those bands. It stays at the defect here, since this thin cell's gap is wider or its own atoms hold it."], "conventions": "Edges, levels and orbitals count from each functional's own valence edge of GaN, where that layer comes nearest to the bare defect, though a lone interstitial inside that layer counts from the edge at its own place. A built-in field makes that edge vary with depth, which moves any energy that changes the charge. A binding energy is what it takes to remove the passivant, and a reaction energy is negative where passivation gives energy off. An energy at an edge or at mid-gap has the Fermi level there in GaN, and each defect in its lowest held charge. Atoms keep their numbers in the clean stack, added ones follow those, and z runs across the layers. Each near atom is at its periodic image nearest the defect, so a bond may cross the cell's edge. An IAO charge is an atom's charge in our DFT code's intrinsic atomic orbitals.", "band_edges_eV": {"HSE06": {"GaN": {"valence": 0.0, "conduction": 3.21}, "amorphous SiO₂": {"valence": -1.08, "conduction": 6.4}}, "HISS": {"GaN": {"valence": 0.0, "conduction": 4.06}, "amorphous SiO₂": {"valence": -1.3, "conduction": 7.24}}, "TASK": {"GaN": {"valence": 0.0, "conduction": 3.11}, "amorphous SiO₂": {"valence": -0.92, "conduction": 7.58}}, "r²SCAN": {"GaN": {"valence": 0.0, "conduction": 2.36}, "amorphous SiO₂": {"valence": -0.77, "conduction": 5.6}}, "G₀W₀ from HSE06, in the bulk crystal, on HSE06's scale, with no like correction to the defect's levels": {"known_error": "G₀W₀'s edges aren't shown to be better than the hybrids'. It has no vertex terms or vibrations, its gap of Si is 1.41 eV, or 26% over the 1.12 measured at room temperature, and a start from r²SCAN made seven crystals' gaps 6 to 15% narrower.", "GaN": {"valence": -0.8, "conduction": 3.11}}}, "binding_energy_eV": {"against 2 free H atoms": {"with both in charge +3": {"HSE06": 5.75, "HISS": 5.72, "r²SCAN": 5.92}, "with both in charge +2": {"HSE06": 4.16, "HISS": 4.17, "r²SCAN": 4.35}, "with both in charge +1": {"HSE06": 4.16, "HISS": 4.35, "r²SCAN": 4.42}, "with both in charge 0": {"HSE06": 3.84, "HISS": 3.99, "r²SCAN": 4.09}, "with both in charge −1": {"HSE06": 3.9, "HISS": 4.07, "r²SCAN": 4.13}, "at the valence edge": {"HSE06": 5.75, "HISS": 5.72, "r²SCAN": 5.45}, "at mid-gap": {"HSE06": 4.16, "HISS": 4.35, "r²SCAN": 4.42}, "at the conduction edge": {"HSE06": 3.9, "HISS": 4.07, "r²SCAN": 4.39}}, "against 2 separate atoms of interstitial H, as found at one place 4.8 Å into the GaN": {"at the valence edge, where HSE06 gives that the charge +1": {"HSE06": -0.16, "r²SCAN": 0.58}, "at mid-gap, where HSE06 gives that the charge +1": {"HSE06": 1.46, "r²SCAN": 1.92}, "at the conduction edge, where HSE06 gives that the charge −1": {"HSE06": 2.9, "r²SCAN": 3.69}}}, "reaction_energy_at_mid-gap_eV": {"exchanging atoms with H₂ molecules": {"HSE06": 0.37, "HISS": 0.18, "r²SCAN": 0.25}}, "effect on the gap of GaN": {"bare, it has a deep level in the gap; with the passivant, it has a deep level in the gap": ["HSE06", "HISS", "TASK", "r²SCAN"]}, "lowest_held_charges_as_the_Fermi_level_rises_through_that_gap": {"bare": {"HSE06": ["+3", "+1", "0", "−1"], "HISS": ["+3", "+1", "0", "−1"], "TASK": ["+1", "0", "−1"], "r²SCAN": ["+1", "0"]}, "passivated": {"HSE06": ["+3", "+1", "−1"], "HISS": ["+3", "+1", "−1"], "TASK": ["+3", "+1", "−1"], "r²SCAN": ["+3", "+1"]}}, "charge_transition_levels_eV": {"bare": {"+3/+2, which are never the lowest together in HSE06": {"HSE06": 0.39, "HISS": 0.87, "TASK": 0.01, "r²SCAN": -0.24}, "+3/+1": {"HSE06": 0.33, "HISS": 0.77, "TASK": -0.1, "r²SCAN": -0.24}, "+2/+1, which are never the lowest together in HSE06": {"HSE06": 0.28, "HISS": 0.66, "TASK": -0.22, "r²SCAN": -0.23}, "+1/0": {"HSE06": 2.99, "HISS": 3.5, "TASK": 2.55, "r²SCAN": 2.33}, "0/−1": {"HSE06": 3.14, "HISS": 3.63, "TASK": 2.67, "r²SCAN": 2.56}}, "passivated": {"+3/+2, which are never the lowest together in HSE06": {"HSE06": 1.98, "HISS": 2.43, "TASK": 1.56, "r²SCAN": 1.34}, "+3/+1": {"HSE06": 1.13, "HISS": 1.45, "TASK": 0.59, "r²SCAN": 0.51}, "+2/+1, which are never the lowest together in HSE06": {"HSE06": 0.28, "HISS": 0.48, "TASK": -0.38, "r²SCAN": -0.31}, "+1/0, which are never the lowest together in HSE06": {"HSE06": 3.31, "HISS": 3.86, "TASK": 2.96, "r²SCAN": 2.66}, "+1/−1": {"HSE06": 3.2, "HISS": 3.7, "TASK": 2.83, "r²SCAN": 2.59}, "0/−1, which are never the lowest together in HSE06": {"HSE06": 3.08, "HISS": 3.55, "TASK": 2.69, "r²SCAN": 2.52}}}, "agreement_of_the_functionals": {"spread_of_the_binding_energy_at_mid-gap": "0.26 eV, or 6% of HSE06's binding energy", "all_give_the_reaction_with_the_elements_one_sign": true}, "bare_at_mid-gap_in_HSE06": [{"charge": "+1", "net_spin_moment_mu_B": 0, "atoms": [{"atom": "Ga86", "bonds_angstrom": {"N70": 1.933, "N73": 1.937, "N101": 1.945}, "bond_angles_degrees": [108.3, 111.0, 111.4], "iao_charge": 0.68, "iao_charge_in_the_clean_stack": 0.85}, {"atom": "Ga83", "bonds_angstrom": {"N65": 1.932, "N71": 1.936, "N98": 1.941}, "bond_angles_degrees": [109.5, 111.0, 111.2], "iao_charge": 0.69, "iao_charge_in_the_clean_stack": 0.86}, {"atom": "Ga80", "bonds_angstrom": {"N95": 1.921, "N67": 1.926, "N64": 1.93}, "bond_angles_degrees": [108.9, 110.1, 111.4], "iao_charge": 0.72, "iao_charge_in_the_clean_stack": 0.86}, {"atom": "Ga53", "bonds_angstrom": {"N35": 1.914, "N38": 1.922, "N41": 1.924}, "bond_angles_degrees": [110.5, 111.8, 111.9], "iao_charge": 0.72, "iao_charge_in_the_clean_stack": 0.86}], "distances_across_the_defect_angstrom": {"Ga86–Ga83": 3.16, "Ga86–Ga53": 3.2, "Ga86–Ga80": 3.2, "Ga83–Ga80": 3.22, "Ga83–Ga53": 3.22, "Ga80–Ga53": 3.24}, "largest_move_of_a_host_atom_angstrom": {"within 5 Å": 0.04, "beyond": 0.03}, "localised_orbitals": [{"eV": -0.25, "spin": "both", "filling": 1.0, "share_on_the_near_atoms": 0.62, "largest_shares": {"Ga86": 0.09, "Ga53": 0.08, "Ga83": 0.08, "Ga80": 0.08}}, {"eV": 3.42, "spin": "both", "filling": 0.0, "share_on_the_near_atoms": 0.47, "largest_shares": {"Ga80": 0.13, "Ga86": 0.07, "Ga53": 0.04, "Ga83": 0.04}}, {"eV": 3.61, "spin": "both", "filling": 0.0, "share_on_the_near_atoms": 0.7, "largest_shares": {"Ga53": 0.22, "Ga83": 0.09, "Ga80": 0.06, "Ga86": 0.06}}, {"eV": 3.68, "spin": "both", "filling": 0.0, "share_on_the_near_atoms": 0.73, "largest_shares": {"Ga83": 0.19, "Ga86": 0.13, "Ga80": 0.1, "Ga53": 0.05}}], "included_correction_for_periodic_images_eV": 0.12}], "passivated_in_HSE06": [{"charge": "+3", "net_spin_moment_mu_B": 0, "atoms": [{"atom": "H267", "bonds_angstrom": {"N35": 1.014}, "iao_charge": 0.28}, {"atom": "H268", "bonds_angstrom": {"Ga53": 1.893}, "iao_charge": -0.17}, {"atom": "Ga86", "bonds_angstrom": {"N70": 1.89, "N73": 1.891, "N101": 1.893}, "bond_angles_degrees": [113.4, 116.9, 117.3], "iao_charge": 0.84, "iao_charge_in_the_clean_stack": 0.85}, {"atom": "Ga83", "bonds_angstrom": {"N65": 1.888, "N98": 1.888, "N71": 1.891}, "bond_angles_degrees": [114.5, 117.1, 117.2], "iao_charge": 0.85, "iao_charge_in_the_clean_stack": 0.86}, {"atom": "Ga80", "bonds_angstrom": {"N95": 1.871, "N67": 1.88, "N64": 1.884}, "bond_angles_degrees": [114.6, 116.2, 117.4], "iao_charge": 0.86, "iao_charge_in_the_clean_stack": 0.86}, {"atom": "Ga53", "bonds_angstrom": {"H268": 1.893, "N41": 1.894, "N38": 1.895, "N35": 1.921}, "bond_angles_degrees": [100.3, 107.3, 108.4, 112.9, 113.2, 113.6], "iao_charge": 0.82, "iao_charge_in_the_clean_stack": 0.86}, {"atom": "Ga20", "bonds_angstrom": {"O171": 1.866, "N4": 1.897, "N7": 1.908, "N8": 1.961}, "bond_angles_degrees": [99.1, 102.5, 109.4, 110.1, 112.6, 122.5], "iao_charge": 0.93, "iao_charge_in_the_clean_stack": 0.87}, {"atom": "N35", "bonds_angstrom": {"H267": 1.014, "Ga53": 1.921, "Ga52": 1.959, "Ga49": 1.959}, "bond_angles_degrees": [97.4, 104.1, 105.3, 113.9, 116.0, 116.9], "iao_charge": -0.8, "iao_charge_in_the_clean_stack": -0.87}], "distances_across_the_defect_angstrom": {"Ga86–Ga53": 3.45, "Ga83–Ga53": 3.48, "Ga80–Ga53": 3.53, "Ga86–Ga83": 3.57, "Ga86–Ga80": 3.61, "Ga83–Ga80": 3.63}, "new_bonds_angstrom": {"Ga20–O171": 1.87, "N35–H267": 1.01, "Ga53–H268": 1.89, "Ga169–O251": 1.98}, "broken_bonds_angstrom": {"Ga20–N35": 3.24, "Ga169–O171": 2.44}, "largest_move_of_a_host_atom_angstrom": {"within 5 Å": 1.25, "beyond": 0.11}, "localised_orbitals": [{"eV": 2.72, "spin": "both", "filling": 0.0, "share_on_the_near_atoms": 0.61, "largest_shares": {"H268": 0.16, "Ga53": 0.1, "Ga80": 0.09, "Ga83": 0.05}}, {"eV": 2.87, "spin": "both", "filling": 0.0, "share_on_the_near_atoms": 0.49, "largest_shares": {"H268": 0.11, "Ga86": 0.08, "Ga53": 0.06, "Ga80": 0.04}}, {"eV": 3.09, "spin": "both", "filling": 0.0, "share_on_the_near_atoms": 0.68, "largest_shares": {"H268": 0.18, "Ga83": 0.16, "Ga86": 0.07, "Ga80": 0.05}}], "included_correction_for_periodic_images_eV": 1.15}, {"charge": "+2", "net_spin_moment_mu_B": 1, "atoms": [{"atom": "H267", "bonds_angstrom": {"N35": 1.016}, "iao_charge": 0.28}, {"atom": "H268", "bonds_angstrom": {"Ga80": 1.753, "Ga83": 1.82}, "bond_angles_degrees": [140.9], "iao_charge": -0.14}, {"atom": "Ga86", "bonds_angstrom": {"N70": 1.911, "N73": 1.913, "N101": 1.946}, "bond_angles_degrees": [112.1, 113.3, 113.5], "iao_charge": 0.74, "iao_charge_in_the_clean_stack": 0.85}, {"atom": "Ga83", "bonds_angstrom": {"H268": 1.82, "N65": 1.907, "N98": 1.908, "N71": 1.932}, "bond_angles_degrees": [96.5, 97.6, 110.9, 113.8, 116.9, 119.7], "iao_charge": 0.8, "iao_charge_in_the_clean_stack": 0.86}, {"atom": "Ga80", "bonds_angstrom": {"H268": 1.753, "N95": 1.896, "N64": 1.91, "N67": 1.927}, "bond_angles_degrees": [97.7, 99.2, 112.5, 112.6, 114.3, 119.4], "iao_charge": 0.79, "iao_charge_in_the_clean_stack": 0.86}, {"atom": "Ga53", "bonds_angstrom": {"N41": 1.921, "N38": 1.936, "N35": 1.967}, "bond_angles_degrees": [105.5, 112.0, 112.1], "iao_charge": 0.67, "iao_charge_in_the_clean_stack": 0.86}, {"atom": "Ga20", "bonds_angstrom": {"O171": 1.874, "N4": 1.896, "N7": 1.904, "N8": 1.958}, "bond_angles_degrees": [98.3, 102.0, 110.0, 110.5, 112.1, 122.8], "iao_charge": 0.93, "iao_charge_in_the_clean_stack": 0.87}, {"atom": "N35", "bonds_angstrom": {"H267": 1.016, "Ga52": 1.951, "Ga49": 1.964, "Ga53": 1.967}, "bond_angles_degrees": [95.7, 104.4, 108.1, 112.0, 114.0, 120.2], "iao_charge": -0.8, "iao_charge_in_the_clean_stack": -0.87}], "distances_across_the_defect_angstrom": {"Ga86–Ga53": 3.12, "Ga83–Ga53": 3.36, "Ga83–Ga80": 3.37, "Ga86–Ga83": 3.41, "Ga80–Ga53": 3.45, "Ga86–Ga80": 3.46}, "new_bonds_angstrom": {"Ga20–O171": 1.87, "N35–H267": 1.02, "Ga80–H268": 1.75, "Ga83–H268": 1.82, "Ga169–O251": 1.98}, "broken_bonds_angstrom": {"Ga20–N35": 3.27, "Ga169–O171": 2.46}, "largest_move_of_a_host_atom_angstrom": {"within 5 Å": 1.23, "beyond": 0.1}, "hirshfeld_spins": {"Ga53": 0.28, "Ga86": 0.16, "N41": 0.08, "H268": 0.07}, "hyperfine_couplings_MHz": [{"atom": "Ga53", "isotope": "Ga-69", "isotropic": 1252.5, "principal_values": [1178.4, 1180.7, 1398.4]}, {"atom": "Ga86", "isotope": "Ga-69", "isotropic": 398.6, "principal_values": [357.3, 360.5, 477.9]}, {"atom": "Ga80", "isotope": "Ga-69", "isotropic": 121.9, "principal_values": [108.4, 109.2, 148.2]}, {"atom": "H268", "isotope": "H-1", "isotropic": 122.0, "principal_values": [112.9, 116.9, 136.3]}], "localised_orbitals": [{"eV": 0.9, "spin": "up", "filling": 1.0, "share_on_the_near_atoms": 0.68, "largest_shares": {"Ga53": 0.24, "H268": 0.15, "Ga86": 0.13, "N41": 0.08}}, {"eV": 2.46, "spin": "down", "filling": 0.0, "share_on_the_near_atoms": 0.66, "largest_shares": {"Ga53": 0.2, "Ga86": 0.15, "H268": 0.14, "N41": 0.06}}, {"eV": 3.22, "spin": "up", "filling": 0.0, "share_on_the_near_atoms": 0.4, "largest_shares": {"H268": 0.08, "Ga83": 0.07, "Ga80": 0.04, "N71": 0.03}}, {"eV": 3.35, "spin": "up", "filling": 0.0, "share_on_the_near_atoms": 0.6, "largest_shares": {"H268": 0.13, "Ga86": 0.11, "Ga53": 0.07, "Ga83": 0.06}}], "included_correction_for_periodic_images_eV": 0.54}, {"charge": "+1", "net_spin_moment_mu_B": 0, "atoms": [{"atom": "H267", "bonds_angstrom": {"Ga53": 1.702, "Ga86": 1.723}, "bond_angles_degrees": [151.0], "iao_charge": -0.18}, {"atom": "H268", "bonds_angstrom": {"Ga80": 1.698, "Ga83": 1.72}, "bond_angles_degrees": [156.9], "iao_charge": -0.18}, {"atom": "Ga86", "bonds_angstrom": {"H267": 1.723, "N70": 1.906, "N73": 1.91, "N101": 1.947}, "bond_angles_degrees": [92.4, 96.3, 112.7, 113.9, 114.7, 124.8], "iao_charge": 0.8, "iao_charge_in_the_clean_stack": 0.85}, {"atom": "Ga83", "bonds_angstrom": {"H268": 1.72, "N65": 1.909, "N98": 1.919, "N71": 1.939}, "bond_angles_degrees": [93.3, 94.6, 110.9, 112.6, 117.9, 126.4], "iao_charge": 0.81, "iao_charge_in_the_clean_stack": 0.86}, {"atom": "Ga80", "bonds_angstrom": {"H268": 1.698, "N95": 1.907, "N64": 1.908, "N67": 1.929}, "bond_angles_degrees": [93.8, 94.9, 111.3, 112.7, 114.9, 127.8], "iao_charge": 0.8, "iao_charge_in_the_clean_stack": 0.86}, {"atom": "Ga53", "bonds_angstrom": {"H267": 1.702, "N41": 1.91, "N35": 1.915, "N38": 1.918}, "bond_angles_degrees": [89.9, 110.3, 111.4, 112.1, 115.3, 116.3], "iao_charge": 0.8, "iao_charge_in_the_clean_stack": 0.86}], "distances_across_the_defect_angstrom": {"Ga86–Ga53": 3.32, "Ga83–Ga80": 3.35, "Ga86–Ga83": 3.48, "Ga86–Ga80": 3.52, "Ga83–Ga53": 3.54, "Ga80–Ga53": 3.55}, "new_bonds_angstrom": {"Ga53–H267": 1.7, "Ga80–H268": 1.7, "Ga83–H268": 1.72, "Ga86–H267": 1.72}, "largest_move_of_a_host_atom_angstrom": {"within 5 Å": 0.22, "beyond": 0.09}, "localised_orbitals": [{"eV": 3.8, "spin": "both", "filling": 0.0, "share_on_the_near_atoms": 0.68, "largest_shares": {"H267": 0.1, "H268": 0.1, "Ga80": 0.08, "Ga86": 0.08}}, {"eV": 3.93, "spin": "both", "filling": 0.0, "share_on_the_near_atoms": 0.58, "largest_shares": {"H267": 0.08, "H268": 0.07, "Ga86": 0.07, "Ga83": 0.06}}], "included_correction_for_periodic_images_eV": 0.12, "near_atoms_angstrom": {"H267": [0.7, 0.35, -0.48], "H268": [-0.71, -0.18, 0.6], "Ga80": [-0.52, -1.86, 0.79], "Ga53": [0.18, 0.11, -2.08], "Ga83": [-1.44, 1.36, 0.81], "Ga86": [1.96, 0.63, 0.67], "N35": [-0.36, -1.7, -2.4], "N67": [0.88, -2.98, 0.09], "N38": [-1.24, 1.32, -2.55], "N71": [-0.83, 3.04, 0.04], "N101": [1.73, 0.55, 2.6], "N65": [-3.09, 0.81, 0.02], "N64": [-2.24, -2.3, 0.08], "N70": [3.15, -0.7, 0.01], "N95": [-0.44, -1.76, 2.69], "N98": [-1.31, 1.34, 2.72], "N73": [2.29, 2.39, 0.0], "Ga113": [-0.02, 0.02, 3.37], "N41": [1.91, 0.6, -2.72], "Ga78": [-3.53, -0.96, 0.7], "Ga55": [3.16, -0.69, -1.95], "Ga58": [2.29, 2.35, -1.98]}}, {"charge": "0", "net_spin_moment_mu_B": 1, "atoms": [{"atom": "H267", "bonds_angstrom": {"Ga53": 1.621, "Ga86": 1.752}, "bond_angles_degrees": [155.1], "iao_charge": -0.15}, {"atom": "H268", "bonds_angstrom": {"Ga80": 1.625, "Ga83": 1.73}, "bond_angles_degrees": [157.4], "iao_charge": -0.15}, {"atom": "Ga86", "bonds_angstrom": {"H267": 1.752, "N73": 1.937, "N101": 1.982, "N70": 1.982}, "bond_angles_degrees": [89.0, 98.5, 107.6, 107.6, 115.8, 133.7], "iao_charge": 0.66, "iao_charge_in_the_clean_stack": 0.85}, {"atom": "Ga83", "bonds_angstrom": {"H268": 1.73, "N98": 1.943, "N71": 1.966, "N65": 1.982}, "bond_angles_degrees": [87.2, 100.9, 105.7, 111.7, 114.4, 133.3], "iao_charge": 0.69, "iao_charge_in_the_clean_stack": 0.86}, {"atom": "Ga80", "bonds_angstrom": {"H268": 1.625, "N64": 1.923, "N67": 1.935, "N95": 1.937}, "bond_angles_degrees": [94.2, 96.3, 109.6, 113.4, 114.0, 128.1], "iao_charge": 0.75, "iao_charge_in_the_clean_stack": 0.86}, {"atom": "Ga53", "bonds_angstrom": {"H267": 1.621, "N35": 1.927, "N41": 1.94, "N38": 1.94}, "bond_angles_degrees": [90.8, 110.6, 111.7, 112.0, 113.8, 116.6], "iao_charge": 0.72, "iao_charge_in_the_clean_stack": 0.86}], "distances_across_the_defect_angstrom": {"Ga86–Ga83": 3.13, "Ga83–Ga80": 3.29, "Ga86–Ga53": 3.29, "Ga86–Ga80": 3.44, "Ga80–Ga53": 3.46, "Ga83–Ga53": 3.47}, "new_bonds_angstrom": {"Ga53–H267": 1.62, "Ga80–H268": 1.62, "Ga83–H268": 1.73, "Ga86–H267": 1.75}, "largest_move_of_a_host_atom_angstrom": {"within 5 Å": 0.21, "beyond": 0.08}, "hirshfeld_spins": {"Ga86": 0.18, "Ga83": 0.15, "Ga53": 0.08, "Ga80": 0.07}, "hyperfine_couplings_MHz": [{"atom": "Ga86", "isotope": "Ga-69", "isotropic": 1072.9, "principal_values": [1027.6, 1031.1, 1160.1]}, {"atom": "Ga83", "isotope": "Ga-69", "isotropic": 781.4, "principal_values": [743.9, 746.3, 854.1]}, {"atom": "Ga53", "isotope": "Ga-69", "isotropic": 428.1, "principal_values": [402.7, 404.1, 477.6]}, {"atom": "Ga80", "isotope": "Ga-69", "isotropic": 364.9, "principal_values": [345.1, 345.8, 403.9]}], "localised_orbitals": [{"eV": 2.74, "spin": "up", "filling": 1.0, "share_on_the_near_atoms": 0.77, "largest_shares": {"Ga86": 0.14, "Ga83": 0.12, "H267": 0.1, "H268": 0.09}}, {"eV": 4.19, "spin": "down", "filling": 0.0, "share_on_the_near_atoms": 0.53, "largest_shares": {"Ga86": 0.09, "Ga83": 0.07, "H267": 0.07, "H268": 0.06}}, {"eV": 4.21, "spin": "up", "filling": 0.0, "share_on_the_near_atoms": 0.65, "largest_shares": {"H267": 0.08, "H268": 0.08, "Ga86": 0.08, "Ga83": 0.08}}, {"eV": 4.38, "spin": "down", "filling": 0.0, "share_on_the_near_atoms": 0.53, "largest_shares": {"H268": 0.07, "H267": 0.07, "Ga83": 0.06, "Ga80": 0.06}}], "included_correction_for_periodic_images_eV": 0.0}, {"charge": "−1", "net_spin_moment_mu_B": 0, "atoms": [{"atom": "H267", "bonds_angstrom": {"Ga80": 1.636, "Ga86": 1.657}, "bond_angles_degrees": [164.8], "iao_charge": -0.17}, {"atom": "H268", "bonds_angstrom": {"Ga83": 1.629, "Ga80": 1.71}, "bond_angles_degrees": [163.2], "iao_charge": -0.16}, {"atom": "Ga86", "bonds_angstrom": {"H267": 1.657, "N73": 1.98, "N70": 1.983, "N101": 2.067, "Ga53": 2.768}, "iao_charge": 0.59, "iao_charge_in_the_clean_stack": 0.85}, {"atom": "Ga83", "bonds_angstrom": {"H268": 1.629, "N65": 1.966, "N71": 1.969, "N98": 2.005}, "bond_angles_degrees": [85.9, 94.7, 107.2, 108.8, 109.7, 146.8], "iao_charge": 0.66, "iao_charge_in_the_clean_stack": 0.86}, {"atom": "Ga80", "bonds_angstrom": {"H267": 1.636, "H268": 1.71, "N95": 1.94, "N64": 1.968, "N67": 1.978}, "iao_charge": 0.72, "iao_charge_in_the_clean_stack": 0.86}, {"atom": "Ga53", "bonds_angstrom": {"N38": 2.006, "N41": 2.01, "N35": 2.039, "Ga86": 2.768}, "bond_angles_degrees": [83.7, 101.8, 103.2, 107.7, 118.0, 135.1], "iao_charge": 0.52, "iao_charge_in_the_clean_stack": 0.86}], "distances_across_the_defect_angstrom": {"Ga86–Ga53": 2.77, "Ga83–Ga53": 2.94, "Ga86–Ga83": 3.14, "Ga86–Ga80": 3.26, "Ga83–Ga80": 3.3, "Ga80–Ga53": 3.36}, "new_bonds_angstrom": {"Ga53–Ga86": 2.77, "Ga80–H267": 1.64, "Ga80–H268": 1.71, "Ga83–H268": 1.63, "Ga86–H267": 1.66}, "largest_move_of_a_host_atom_angstrom": {"within 5 Å": 0.29, "beyond": 0.13}, "localised_orbitals": [{"eV": 0.76, "spin": "both", "filling": 1.0, "share_on_the_near_atoms": 0.77, "largest_shares": {"H267": 0.15, "H268": 0.14, "N70": 0.08, "N65": 0.07}}, {"eV": 2.07, "spin": "both", "filling": 1.0, "share_on_the_near_atoms": 0.8, "largest_shares": {"Ga53": 0.22, "Ga86": 0.1, "H267": 0.07, "H268": 0.07}}, {"eV": 4.76, "spin": "both", "filling": 0.0, "share_on_the_near_atoms": 0.37, "largest_shares": {"Ga53": 0.05, "Ga86": 0.05, "Ga83": 0.05, "Ga144": 0.03}}], "included_correction_for_periodic_images_eV": 0.1}], "hydrogen's_vibrations_in_r²SCAN": {"charge": "+1", "harmonic_modes_of_its_H_with_all_other_atoms_held_per_cm": [605, 728, 814, 1277, 1584, 1625], "their_zero_point_energy_eV": {"H": 0.411, "D": 0.291}}, "higher_forms_with_the_passivant": {"charge +3": {"HSE06": [{"eV_higher": 0.03, "net_spin_moment_mu_B": 0, "new_bonds_angstrom": {"N8–Ga53": 1.98, "Ga26–O172": 2.06, "N41–H267": 1.02, "Ga80–H268": 1.92, "Ga83–H268": 1.92}, "broken_bonds_angstrom": {"N8–Ga169": 3.21, "Ga26–N41": 3.23}}], "r²SCAN": [{"eV_higher": 0.15, "net_spin_moment_mu_B": 0, "new_bonds_angstrom": {"N8–Ga53": 1.99, "Ga26–O172": 2.06, "N41–H267": 1.02, "Ga80–H268": 1.9, "Ga83–H268": 1.89}, "broken_bonds_angstrom": {"N8–Ga169": 3.17, "Ga26–N41": 3.21}}, {"eV_higher": 0.39, "net_spin_moment_mu_B": 0, "new_bonds_angstrom": {"N8–Ga53": 2.05, "Ga20–O171": 2.0, "N35–H267": 1.02, "Ga83–H268": 1.89, "Ga86–H268": 1.89, "Ga169–O251": 2.2}, "broken_bonds_angstrom": {"N8–Ga169": 2.68, "Ga20–N35": 3.28}}, {"eV_higher": 0.88, "net_spin_moment_mu_B": 0, "new_bonds_angstrom": {"N70–H267": 1.02, "Ga83–H268": 1.95, "Ga86–H268": 1.79, "Ga88–H267": 1.91}, "broken_bonds_angstrom": {"N70–Ga88": 2.79}}, {"eV_higher": 1.56, "net_spin_moment_mu_B": 0, "new_bonds_angstrom": {"N8–Ga53": 2.05, "H267–H268": 0.76}, "broken_bonds_angstrom": {"N8–Ga169": 2.99}}, {"eV_higher": 1.83, "net_spin_moment_mu_B": 0, "new_bonds_angstrom": {"N65–H267": 1.03, "N73–H268": 1.02, "Ga80–Ga86": 2.7}, "broken_bonds_angstrom": {"N73–Ga86": 2.8}}, {"eV_higher": 1.87, "net_spin_moment_mu_B": 0, "new_bonds_angstrom": {"N73–H267": 1.02, "Ga89–H267": 1.93, "N95–H268": 1.03}, "broken_bonds_angstrom": {"N73–Ga89": 2.71}}, {"eV_higher": 1.93, "net_spin_moment_mu_B": 0, "new_bonds_angstrom": {"N65–H268": 1.03, "N70–H267": 1.02, "Ga83–Ga86": 2.56, "Ga86–H267": 1.93}, "broken_bonds_angstrom": {"N70–Ga86": 2.81}}, {"eV_higher": 2.14, "net_spin_moment_mu_B": 0, "new_bonds_angstrom": {"N35–H267": 1.02, "Ga52–H267": 1.89, "N70–H268": 1.02, "Ga83–Ga86": 2.83, "Ga88–H268": 1.93}, "broken_bonds_angstrom": {"N35–Ga52": 2.41, "N70–Ga88": 2.75}}]}, "charge +2": {"r²SCAN": [{"eV_higher": 0.05, "net_spin_moment_mu_B": 1, "new_bonds_angstrom": {"Ga20–O171": 1.88, "N35–H267": 1.02, "Ga80–H268": 1.73, "Ga86–H268": 1.81, "Ga169–O251": 1.99}, "broken_bonds_angstrom": {"Ga20–N35": 3.26, "Ga169–O171": 2.44}}, {"eV_higher": 0.82, "net_spin_moment_mu_B": 1, "new_bonds_angstrom": {"Ga53–Ga86": 2.59, "N71–H268": 1.02, "Ga80–Ga83": 2.55, "N101–H267": 1.02}, "broken_bonds_angstrom": {"N71–Ga83": 2.96, "Ga86–N101": 3.04}}, {"eV_higher": 1.17, "net_spin_moment_mu_B": 1, "new_bonds_angstrom": {"N38–H268": 1.01, "Ga53–Ga80": 2.7, "Ga53–Ga86": 2.78, "N67–H267": 1.01, "Ga80–Ga83": 2.55}, "broken_bonds_angstrom": {"N38–Ga53": 2.98, "N67–Ga80": 3.0}}, {"eV_higher": 1.37, "net_spin_moment_mu_B": 1, "new_bonds_angstrom": {"N35–H267": 1.03, "Ga53–Ga86": 2.5, "Ga53–H267": 1.89, "N101–H268": 1.02}, "broken_bonds_angstrom": {"N35–Ga53": 2.35, "Ga86–N101": 2.98}}, {"eV_higher": 1.56, "net_spin_moment_mu_B": 1, "new_bonds_angstrom": {"N67–H268": 1.02, "N71–H267": 1.02, "Ga80–Ga83": 2.44, "Ga85–H268": 1.85}, "broken_bonds_angstrom": {"N67–Ga85": 2.53, "N71–Ga83": 2.94}}]}, "charge +1": {"r²SCAN": [{"eV_higher": 0.06, "net_spin_moment_mu_B": 0, "new_bonds_angstrom": {"Ga53–H267": 1.71, "Ga80–H268": 1.69, "Ga83–H267": 1.71, "Ga86–H268": 1.71}}, {"eV_higher": 1.26, "net_spin_moment_mu_B": 0, "new_bonds_angstrom": {"Ga20–O171": 1.89, "N35–H267": 1.02, "Ga53–Ga86": 2.62, "Ga80–H268": 1.65, "Ga83–H268": 1.7, "Ga169–O251": 1.99}, "broken_bonds_angstrom": {"Ga20–N35": 3.28, "Ga169–O171": 2.49}}, {"eV_higher": 1.5, "net_spin_moment_mu_B": 0, "new_bonds_angstrom": {"Ga20–O171": 1.87, "N35–H267": 1.01, "Ga53–H268": 1.59, "Ga80–Ga83": 2.73, "Ga86–H268": 1.79, "Ga169–O251": 1.99}, "broken_bonds_angstrom": {"Ga20–N35": 3.23, "Ga169–O171": 2.49}}, {"eV_higher": 1.96, "net_spin_moment_mu_B": 0, "new_bonds_angstrom": {"Ga53–Ga86": 2.42, "N71–H268": 1.02, "Ga80–Ga83": 2.41, "N101–H267": 1.02}, "broken_bonds_angstrom": {"N71–Ga83": 3.03, "Ga86–N101": 3.09}}, {"eV_higher": 2.32, "net_spin_moment_mu_B": 0, "new_bonds_angstrom": {"N38–H268": 1.01, "Ga53–Ga80": 2.75, "Ga53–Ga86": 2.58, "N67–H267": 1.01, "Ga80–Ga83": 2.38}, "broken_bonds_angstrom": {"N38–Ga53": 3.03, "N67–Ga80": 3.1}}, {"eV_higher": 2.64, "net_spin_moment_mu_B": 0, "new_bonds_angstrom": {"N35–H267": 1.03, "Ga53–Ga86": 2.37, "Ga53–H267": 1.86, "Ga83–Ga86": 2.85, "N101–H268": 1.02}, "broken_bonds_angstrom": {"N35–Ga53": 2.6, "Ga86–N101": 3.01}}, {"eV_higher": 2.9, "net_spin_moment_mu_B": 0, "new_bonds_angstrom": {"N67–H268": 1.02, "N71–H267": 1.02, "Ga80–Ga83": 2.28, "Ga80–H268": 1.88, "Ga83–Ga86": 2.85, "Ga83–H267": 1.92}, "broken_bonds_angstrom": {"N67–Ga80": 2.74, "N71–Ga83": 2.92}}]}, "charge 0": {"r²SCAN": [{"eV_higher": 0.04, "net_spin_moment_mu_B": 1, "new_bonds_angstrom": {"Ga53–H268": 1.63, "Ga80–H267": 1.67, "Ga83–H268": 1.79, "Ga86–H267": 1.65}}, {"eV_higher": 0.1, "net_spin_moment_mu_B": 1, "new_bonds_angstrom": {"Ga53–H267": 1.65, "Ga80–H267": 1.75, "Ga83–H268": 1.67, "Ga86–H268": 1.64}}, {"eV_higher": 0.96, "net_spin_moment_mu_B": 1, "new_bonds_angstrom": {"Ga53–H268": 1.63, "N70–H267": 1.01, "Ga83–Ga86": 2.36, "Ga86–H268": 1.77}, "broken_bonds_angstrom": {"N70–Ga86": 2.99}}, {"eV_higher": 1.76, "net_spin_moment_mu_B": 1, "new_bonds_angstrom": {"N35–H267": 1.04, "Ga53–H267": 1.81, "Ga53–H268": 1.62, "Ga80–Ga83": 2.76, "Ga86–H268": 1.73}, "broken_bonds_angstrom": {"N35–Ga53": 2.76}}]}, "charge −1": {"HSE06": [{"eV_higher": 0.08, "net_spin_moment_mu_B": 0, "new_bonds_angstrom": {"Ga53–H267": 1.58, "Ga80–Ga86": 2.64, "Ga80–H268": 1.75, "Ga83–H268": 1.57}}], "r²SCAN": [{"eV_higher": 0.09, "net_spin_moment_mu_B": 0, "new_bonds_angstrom": {"Ga53–Ga86": 2.68, "Ga80–H268": 1.61, "Ga83–H267": 1.62, "Ga83–H268": 1.73, "Ga86–H267": 1.66}}, {"eV_higher": 0.12, "net_spin_moment_mu_B": 0, "new_bonds_angstrom": {"Ga53–H268": 1.58, "Ga80–Ga83": 2.67, "Ga80–H267": 1.69, "Ga86–H267": 1.58}}]}}, "charges_tried_and_not_held_with_the_passivant": {"HSE06": {"−2": "the charge or a change of bonds went elsewhere in the stack"}}, "run_times": ["r²SCAN relaxation in our DFT code, 56 runs (265 to 267 atoms): 59 to 929 s each on 16 vCPUs (AMD EPYC, Intel Xeon).", "search of the defect's forms with the learned potential PET-MAD, 6 runs (265 to 267 atoms): 184 to 942 s each on 16 vCPUs (AMD EPYC, Intel Xeon).", "r²SCAN single point with a search for lower states in our DFT code, 9 runs (265 to 267 atoms): 156 to 383 s each on 16 vCPUs (AMD EPYC, Intel Xeon).", "r²SCAN rough single points on the proposed forms in our DFT code, 21 runs (265 to 267 atoms): 55 to 220 s each on 16 vCPUs (AMD EPYC, AMD EPYC 9755, Intel Xeon, Intel Xeon 6975P-C).", "relaxations with a learned potential, and not DFT, 27 runs (265 to 267 atoms): 4 to 21 s each on one shared H100.", "HSE06 relaxation in our DFT code, 5 runs (265 to 266 atoms): 371 to 1,061 s each on 16 vCPUs (AMD EPYC, Intel Xeon).", "HSE06 single point with a search for lower states in our DFT code, 8 runs (265 to 267 atoms): 35 to 44 s each on one H200.", "HSE06 relaxation in our DFT code, 7 runs (265 to 267 atoms): 19 to 46 s each on one H200.", "r²SCAN relaxation in our DFT code, 47 runs (266 to 267 atoms): 11 to 30 s each on one H100.", "r²SCAN single point with a search for lower states in our DFT code, 6 runs (267 atoms): 13 to 22 s each on one H100.", "HSE06 relaxation in our DFT code, 9 runs (267 atoms): 16 to 53 s each on one H100.", "HSE06 single point with a search for lower states in our DFT code, 7 runs (267 atoms): 40 to 81 s each on one H100.", "HISS single point with a search for lower states in our DFT code, 6 runs (265 to 266 atoms): 51 to 93 s each on one H200.", "TASK single point with a search for lower states in our DFT code, 6 runs (265 to 266 atoms): 142 to 423 s each on 16 vCPUs (AMD EPYC, Intel Xeon).", "HISS single point with a search for lower states in our DFT code, 5 runs (267 atoms): 55 to 79 s each on one H100.", "TASK single point with a search for lower states in our DFT code, 5 runs (267 atoms): 14 to 23 s each on one H100.", "r²SCAN displacements of hydrogen in our DFT code (267 atoms): 768 s on 16 vCPUs (Intel Xeon 6975P-C)."]}